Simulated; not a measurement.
{"reaction": "[Ni(H₂O)₆]²⁺ + H₃SiO₄⁻ ⇌ [Ni(H₃SiO₄)(H₂O)₅]⁺ + H₂O", "what": "Binding of H₃SiO₄⁻, to give Ni(II) with 1 × silicate, at a net charge of +1", "ligand": {"name": "silicate", "as_a_neutral_molecule": "H₄SiO₄", "SMILES_without_its_movable_protons,_and_with_its_donors_numbered": "[O-:1][Si]([O-:2])([O-:3])[O-:4]"}, "about": "An equilibrium in water at 25 °C and infinite dilution, of the sort that decides what wet etches, cleans and polishes dissolve and keep in solution. A complex here has one central atom, and is given in its lowest form found, with whatever number of bound waters that has. Ions and ligands are crossed to fill series, so many of these species would really precipitate, polymerise or react further, or form too slowly to be seen, and none of that is considered.", "series": ["Binding of H₃SiO₄⁻, to give M(II) with 1 × silicate, at a net charge of +1", "Binding of L, with a charge of −1, to give Ni(II) with 1 × L, at a net charge of +1", "Binding of H₃SiO₄⁻, to give Ni(II) with n × silicate, at a net charge of +2 − n"], "method": {"solvent": "There are two models of the water, both inside a continuum. The fuller one gives each solute 12 explicit outer waters, beyond any that are bound to its centre. The other has no outer waters. The continuum has no hydrogen bonds, and hydrates small or highly charged ions too weakly, so without outer waters a reaction that neutralises charge is often too favourable by many powers of ten.", "structures": "The learned potential OrbMol-v2, with a cheap continuum and corrections from DFT, searched the number of bound waters, the donors, the protons' places, the shape and the conformation. The lowest forms were then relaxed in B3LYP-D4 by PySCF, in C-PCM water with SMD's radii, with def2-SVP on H to F, def2-TZVP on heavier atoms (less the main groups' f functions), and diffuse functions on N, chalcogens and halogens. They were ranked by their free energy in ωB97M-V, the main method, less 8 kJ/mol for each bound water, which is our estimate of its gain from outer waters. The lowest was given outer waters, as were any close second and any likely form with one or two more bound waters, which may last only among outer ones. The lowest of those was then taken, by that method and the potential's vibrations, or by DFT's own where those were in doubt. It's used in every method. The model with no outer waters uses the form from which that cluster was begun, which needn't be its own lowest. Except under its clusters, a species is described below as it is with no outer waters.", "outer_waters": "The learned potential searched about 250 arrangements of the outer waters on that form, and B3LYP-D4 relaxed the whole of the likeliest cluster in which the solute keeps its protons and ligands. Its vibrations are from one-sided differences of DFT's forces, less the potential's estimate of their anharmonic error. A solute X has the chemical potential of X(H₂O)₁₂, less that of (H₂O)₁₂ at a twelfth of the liquid's concentration. One minimum so stands for the liquid's many arrangements. Bound waters may come off as it relaxes, which leaves more than 12 outer ones, and those further ones are subtracted at water's own chemical potential. The solute's conformation isn't searched again among the waters, so it may keep an inner hydrogen bond that they would really open. A free ligand, or an ion with only water's ligands, usually has the mean of two or three independent searches. Any CCSD(T) value with outer waters is ωB97M-V's, plus what CCSD(T) changes in the reaction without them, in which each proton is for this counted as H₃O⁺ less H₂O. There is none if a species has another form among the waters.", "free_energies": "All methods share the terms for nuclear motion: a rigid rotor with B3LYP-D4's unscaled harmonic vibrations, from differences of its forces, with Grimme's free-rotor entropy for modes under about 100 cm⁻¹. Small imaginary wavenumbers, which waters' nearly free turns often give, count as real. The terms include the spin's multiplicity and the symmetry number, which for a complex and its clusters is that of its donors on the nearest ideal polyhedron, halved if it's chiral and its ligand isn't. A linear complex has the whole molecule's, if that is larger. Other forms, conformers and orbital degeneracy aren't counted. Solutes are at 1 mol/L, and water is the pure liquid.", "energies": "Final energies are single points by PySCF, in the def2-TZVPD basis with density fitting, in SMD's continuum of water at 25 °C, with SMD18's radii for Br and I and at least 2 Å for each metal. Elements past Kr have def2's scalar-relativistic core potentials, and there is no other relativity, no spin–orbit coupling and no counterpoise correction. The second continuum is C-PCM, with 1.2 times the van der Waals radii (1.32 Å for H, and at least 2.4 Å for metals) and no surface tensions. The values in a vacuum are on the same structures. There most ions with two or more negative charges don't bind their last electrons, which only the basis holds in. Open shells are unrestricted. Several fillings of the centre's open shell were tried where its levels lie close.", "water": "With outer waters, a water molecule's chemical potential is the step from (H₂O)₁₂ to (H₂O)₁₃, by the means of about 16 searches of each. Without them, it's that of one molecule in the continuum, at 55.34 mol/L.", "properties": "Charges, spins and Wiberg's bond orders are of ωB97M-V's orbitals in SMD, in intrinsic atomic orbitals that are built on the free atoms' Hartree–Fock orbitals. The frontier levels are that calculation's too, where the lowest empty one is often a diffuse state, and the dipole is about the centre of mass.", "tests": "Of 464 species that were searched again with twice the starts, 13 came out over 14 kJ/mol lower with outer waters, which is 2.5 powers of ten in a constant, and 13 as much higher. The largest fall was 25 kJ/mol. Of 925 searches of outer waters on ions that had several, 1 ended over 25 kJ/mol above their middle one, or the lower of two. Such a stray is left out, but wouldn't be noticed in a complex with a ligand, which nearly always has only one. In 189 reactions with no outer waters, ωB97M-V/def2-QZVPPD was 2.9 kJ/mol from the main method on average (4.2% of their free energies' mean size). In 189 reactions with no outer waters, ωB97M-V by Psi4 was 0.9 kJ/mol from the main method on average (1.3% of their free energies' mean size).", "runs": "The runs below include those on rival forms, whose warnings needn't apply to the forms that are used."}, "results": [{"model": "with 12 outer waters", "equation": "[Ni(H₂O)₆]²⁺ + H₃SiO₄⁻ ⇌ [Ni(H₃SiO₄)(H₂O)₅]⁺ + H₂O", "known_error": "Against 553 binding constants that were measured, or follow from measured constants, ωB97M-V's values with 12 outer waters were 2.5 powers of ten off on average (50% of their mean size), with a mean error of +1.8. The other methods' average misses were: PBE0-D3(BJ) 3.3, r²SCAN-D4 2.9, CCSD(T) 2.5 (on 131). Between like-charged cases that differ only in the ion or the ligand, the 2741 changes were off by 67% of their measured mean size, and 92% of the 1754 of a power of ten or more had the right sign. Within one oxidation state, the 2708 changes were off by 67% of their measured mean size, and 92% of the 1736 of a power of ten or more had the right sign. The check of ωB97M-V, whose marks were 2 powers of ten, 50% and 85%, was missed. For the 270 with a ligand that we class, like this one, as binding by one donor, the mean error was +0.3, with a standard deviation of 1.9. For the 137 with this case's charges, the mean error was +1.3, with a standard deviation of 2.0. For the 43 with this ion, the mean error was +3.4, with a standard deviation of 2.5. For the 5 with this ligand, the mean error was −0.6, with a standard deviation of 1.7.", "scatter": "Independent searches of one solute's outer waters scatter by about 6 kJ/mol, which here is a standard deviation of about 1.3 in the value.", "log₁₀ K of binding": {"ωB97M-V": 4.1, "PBE0-D3(BJ)": 4.0, "r²SCAN-D4": 3.6}, "agreement": "The 3 methods agree in sign, and span 0.5, or 12% of ωB97M-V's value. They share the structures and the model of the water, whose errors aren't in that spread."}, {"model": "with no outer waters", "equation": "[Ni(H₂O)₆]²⁺ + H₃SiO₄⁻ ⇌ [Ni(H₃SiO₄)(H₂O)₅]⁺ + H₂O", "known_error": "Against 553 binding constants that were measured, or follow from measured constants, ωB97M-V's values with no outer waters were 9.3 powers of ten off on average (185% of their mean size), with a mean error of +9.3. The other methods' average misses were: PBE0-D3(BJ) 10.0, r²SCAN-D4 10.1, LC-ωPBE-D3(BJ) 10.4, CCSD(T) 9.1 (on 188). Between like-charged cases that differ only in the ion or the ligand, the 2741 changes were off by 121% of their measured mean size, and 93% of the 1754 of a power of ten or more had the right sign. Within one oxidation state, the 2708 changes were off by 120% of their measured mean size, and 93% of the 1736 of a power of ten or more had the right sign. The check of ωB97M-V, whose marks were 2 powers of ten, 50% and 85%, was missed. For the 270 with a ligand that we class, like this one, as binding by one donor, the mean error was +6.9, with a standard deviation of 5.1. For the 137 with this case's charges, the mean error was +7.7, with a standard deviation of 4.2. For the 43 with this ion, the mean error was +9.3, with a standard deviation of 5.4. For the 5 with this ligand, the mean error was +8.7, with a standard deviation of 4.0.", "log₁₀ K of binding": {"ωB97M-V": 10.2, "PBE0-D3(BJ)": 10.8, "r²SCAN-D4": 11.1, "LC-ωPBE-D3(BJ)": 10.5}, "agreement": "The 4 methods agree in sign, and span 0.9, or 9% of ωB97M-V's value. They share the structures and the model of the water, whose errors aren't in that spread.", "in_another_continuum": {"ωB97M-V in C-PCM": 16.6}}], "free_energy's_parts_kJ_per_mol": {"ωB97M-V energy in a vacuum": -938.3, "ωB97M-V SMD solvation": 861.4, "B3LYP-D4 nuclear motion, with spin and symmetry": 18.8, "total with no outer waters": -58.1, "ωB97M-V change to the model with outer waters": 34.9, "total with 12 outer waters": -23.2}, "species": [{"species": "[Ni(H₂O)₆]²⁺", "spin": "triplet", "spins_tried": ["triplet"], "ωB97M-V_⟨S²⟩": 2.003, "coordination_number": 6, "shape": "octahedral", "bonds_to_the_centre": [{"donor": "H₂O", "B3LYP-D4_lengths_Å": [2.083, 2.084, 2.085, 2.086, 2.086, 2.088], "ωB97M-V_bond_orders": [0.17, 0.17, 0.17, 0.17, 0.17, 0.16]}], "ωB97M-V_charges_e": {"Ni": 1.42, "H₂O, on average": 0.1}, "ωB97M-V_spin_on_the_centre": 1.78, "most_positive_proton": {"on": "O", "ωB97M-V_charge_e": 0.436, "B3LYP-D4_bond_length_Å": 0.972}, "ωB97M-V_levels_eV": {"highest filled": -11.33, "lowest empty": 0.349}, "ωB97M-V_dipole_D": 3.65, "ωB97M-V_SMD_solvation_energy_kJ_per_mol": -916.6, "B3LYP-D4_zero_point_energy_kJ_per_mol": 390.5, "B3LYP-D4_symmetric_stretch_of_the_bonds_to_the_centre_cm⁻¹": 361, "symmetry_number": 24, "searched": {"relaxations by the learned potential": 264, "constitutions ranked by DFT": 7, "forms that DFT began to relax": 5}, "its_clusters_with_outer_waters": [{"hydrogen_bonds_given_to_the_outer_waters": 12, "hydrogen_bonds_taken_from_them": 6, "ωB97M-V_charge_on_them_e": 0.51, "B3LYP-D4_bonds_to_the_centre_Å": {"H₂O": [2.1, 2.103, 2.104, 2.112, 2.113, 2.114]}, "ωB97M-V_chemical_potential_less_that_with_no_outer_waters_kJ_per_mol": -19.2}, {"hydrogen_bonds_given_to_the_outer_waters": 12, "hydrogen_bonds_taken_from_them": 5, "ωB97M-V_charge_on_them_e": 0.55, "B3LYP-D4_bonds_to_the_centre_Å": {"H₂O": [2.098, 2.099, 2.101, 2.102, 2.119, 2.124]}, "ωB97M-V_chemical_potential_less_that_with_no_outer_waters_kJ_per_mol": -19.9}, {"hydrogen_bonds_given_to_the_outer_waters": 12, "hydrogen_bonds_taken_from_them": 5, "ωB97M-V_charge_on_them_e": 0.56, "B3LYP-D4_bonds_to_the_centre_Å": {"H₂O": [2.079, 2.094, 2.108, 2.108, 2.121, 2.14]}, "ωB97M-V_chemical_potential_less_that_with_no_outer_waters_kJ_per_mol": -19.3}]}, {"species": "H₃SiO₄⁻", "spin": "singlet", "the_ligands'_movable_protons_are_on": {"O": 3}, "most_positive_proton": {"on": "O", "ωB97M-V_charge_e": 0.409, "B3LYP-D4_bond_length_Å": 0.968}, "ωB97M-V_most_negative_donor's_charge_e": -1.24, "ωB97M-V_levels_eV": {"highest filled": -9.673, "lowest empty": 0.75}, "ωB97M-V_dipole_D": 2.56, "ωB97M-V_SMD_solvation_energy_kJ_per_mol": -328.1, "B3LYP-D4_zero_point_energy_kJ_per_mol": 118.1, "symmetry_number": 3, "searched": {"relaxations by the learned potential": 176, "constitutions ranked by DFT": 1, "forms that DFT began to relax": 5}, "its_clusters_with_outer_waters": [{"hydrogen_bonds_given_to_the_outer_waters": 3, "hydrogen_bonds_taken_from_them": 6, "ωB97M-V_charge_on_them_e": -0.26, "ωB97M-V_chemical_potential_less_that_with_no_outer_waters_kJ_per_mol": -28.3}, {"hydrogen_bonds_given_to_the_outer_waters": 3, "hydrogen_bonds_taken_from_them": 6, "ωB97M-V_charge_on_them_e": -0.26, "ωB97M-V_chemical_potential_less_that_with_no_outer_waters_kJ_per_mol": -24.0}, {"hydrogen_bonds_given_to_the_outer_waters": 3, "hydrogen_bonds_taken_from_them": 6, "ωB97M-V_charge_on_them_e": -0.25, "ωB97M-V_chemical_potential_less_that_with_no_outer_waters_kJ_per_mol": -29.5}]}, {"species": "[Ni(H₃SiO₄)(H₂O)₅]⁺", "spin": "triplet", "spins_tried": ["triplet"], "ωB97M-V_⟨S²⟩": 2.003, "coordination_number": 6, "shape": "octahedral", "opposite_each_other": ["H₂O and H₂O", "H₂O and H₂O", "H₂O and O of H₃SiO₄"], "bonds_to_the_centre": [{"donor": "O of H₃SiO₄", "B3LYP-D4_lengths_Å": [2.005], "ωB97M-V_bond_orders": [0.23]}, {"donor": "H₂O", "B3LYP-D4_lengths_Å": [2.108, 2.113, 2.113, 2.117, 2.117], "ωB97M-V_bond_orders": [0.15, 0.16, 0.15, 0.15, 0.16]}], "ωB97M-V_charges_e": {"Ni": 1.4, "H₃SiO₄": -0.74, "H₂O, on average": 0.07}, "ωB97M-V_spin_on_the_centre": 1.78, "the_ligands'_movable_protons_are_on": {"O": 3}, "most_positive_proton": {"on": "O", "ωB97M-V_charge_e": 0.433, "B3LYP-D4_bond_length_Å": 0.971}, "ωB97M-V_levels_eV": {"highest filled": -10.154, "lowest empty": 0.404}, "ωB97M-V_dipole_D": 12.05, "ωB97M-V_SMD_solvation_energy_kJ_per_mol": -352.5, "B3LYP-D4_zero_point_energy_kJ_per_mol": 450.8, "symmetry_number": 4, "searched": {"relaxations by the learned potential": 660, "constitutions ranked by DFT": 44, "forms that DFT began to relax": 10}, "B3LYP-D4_harmonic_wavenumbers_cm⁻¹": "12 34 49 80 86 112 116 124 132 135 146 164 168 188 195 219 242 250 261 273 297 314 316 322 331 340 354 372 391 399 440 455 458 471 544 561 570 582 593 750 783 799 815 844 872 895 914 1044 1572 1573 1582 1598 1600 3420 3482 3747 3748 3751 3796 3798 3801 3804 3812 3821 3823 3825", "B3LYP-D4_atoms_Å": "Ni 0.000 0.000 0.000; O 0.732 -1.776 -0.573; Si 1.758 -2.623 0.281; O 1.223 -2.996 1.814; O 3.091 -1.666 0.557; O 2.186 -4.074 -0.370; O 0.233 0.734 -1.968; O -0.251 -0.625 2.007; O 1.896 0.786 0.501; O -1.960 -0.692 -0.397; O -0.824 1.858 0.556; H 0.651 -3.772 1.918; H 3.772 -1.974 1.174; H 2.343 -4.115 -1.326; H 0.453 0.004 -2.570; H -0.561 1.147 -2.345; H 0.146 -0.009 2.644; H 0.198 -1.487 2.160; H 2.520 0.022 0.552; H 2.242 1.360 -0.200; H -2.429 -0.187 -1.081; H -1.898 -1.595 -0.751; H -0.520 2.604 0.014; H -1.794 1.889 0.511", "its_clusters_with_outer_waters": [{"hydrogen_bonds_given_to_the_outer_waters": 11, "hydrogen_bonds_taken_from_them": 5, "ωB97M-V_charge_on_them_e": 0.38, "B3LYP-D4_bonds_to_the_centre_Å": {"O of H₃SiO₄": [2.066], "H₂O": [2.103, 2.112, 2.114, 2.121, 2.137]}, "ωB97M-V_chemical_potential_less_that_with_no_outer_waters_kJ_per_mol": -20.9}], "the_first_cluster's_B3LYP-D4_atoms_Å": "Ni 0.000 0.000 0.000; O 0.944 -1.722 -0.641; Si 2.179 -2.346 0.186; O 1.703 -2.892 1.671; O 3.261 -1.140 0.479; O 2.871 -3.608 -0.601; O -0.439 0.653 -1.950; O 0.344 -0.473 2.031; O 1.849 1.023 -0.186; O -1.880 -0.950 0.158; O -1.023 1.754 0.666; H 1.008 -3.602 1.676; H 3.920 -1.222 1.226; H 3.148 -3.430 -1.535; H -0.105 0.036 -2.629; H -1.405 0.749 -2.071; H 0.908 0.190 2.518; H 0.765 -1.353 2.150; H 2.509 0.368 0.161; H 2.086 1.109 -1.148; H -2.536 -0.428 -0.346; H -1.846 -1.844 -0.254; H -0.361 2.450 0.879; H -1.458 1.536 1.523; O 4.074 0.582 4.264; H 4.662 1.347 4.359; H 3.211 0.955 3.950; O 2.638 1.024 -2.788; H 2.336 1.775 -3.322; H 2.140 0.252 -3.132; O -1.897 0.722 3.087; H -1.244 0.032 2.830; H -2.751 0.270 3.160; O -1.110 -3.383 -0.780; H -1.260 -3.764 -1.658; H -0.280 -2.825 -0.846; O 1.254 3.188 1.277; H 1.613 4.057 1.044; H 1.658 2.533 0.654; O -3.057 1.182 -1.218; H -3.877 1.645 -1.444; H -2.591 1.741 -0.565; O 3.490 -2.927 -3.180; H 4.291 -2.383 -3.227; H 2.745 -2.298 -3.325; O 4.954 -1.303 2.511; H 4.682 -0.593 3.151; H 5.865 -1.088 2.261; O -0.425 1.820 5.151; H -1.085 1.485 4.500; H -0.669 2.745 5.307; O -0.276 -4.745 1.465; H -0.942 -4.669 2.165; H -0.703 -4.370 0.658; O 1.184 -1.341 -3.214; H 1.064 -1.577 -2.240; H 0.565 -1.889 -3.719; O 1.645 1.445 3.385; H 1.588 2.189 2.743; H 0.969 1.646 4.080"}], "run_times": ["a search by a learned potential (OrbMol-v2, with a cheap continuum), with single points by B3LYP-D4 in C-PCM water in PySCF, 3 runs (3 to 19 atoms): 18 to 114 s each on 8 vCPUs (AMD EPYC, Intel Xeon).", "relaxation of the likeliest forms by B3LYP-D4 in C-PCM water, in PySCF, 2 runs (19 to 21 atoms): 211 to 481 s each on 8 vCPUs (AMD EPYC).", "a search by a learned potential (OrbMol-v2, with a cheap continuum), with single points and forces by B3LYP-D4 in C-PCM water in PySCF (19 atoms): 189 s on 8 vCPUs (AMD EPYC).", "relaxation of the likeliest forms by B3LYP-D4 in C-PCM water, in PySCF, 2 runs (3 to 8 atoms): 17 to 177 s each on 4 vCPUs (AMD EPYC).", "vibrations by B3LYP-D4 in C-PCM water, in PySCF, 2 runs (3 to 8 atoms): 5 to 91 s each on 4 vCPUs (AMD EPYC).", "def2-TZVPD single points in PySCF, in four functionals in SMD water, and in ωB97M-V also in C-PCM and a vacuum, 14 runs (3 to 24 atoms): 11 to 1,455 s each on 4 vCPUs (AMD EPYC).", "vibrations by B3LYP-D4 in C-PCM water, in PySCF, 2 runs (19 to 24 atoms): 258 to 1,157 s each on 16 vCPUs (AMD EPYC).", "a search of outer waters by a learned potential (OrbMol-v2, with a cheap continuum), 7 runs (44 to 60 atoms): 609 to 1,250 s each on 32 vCPUs (AMD EPYC, Intel Xeon).", "relaxation with outer waters by B3LYP-D4 in C-PCM water, in PySCF, 6 runs (44 to 55 atoms): 348 to 1,260 s each on 16 vCPUs (AMD EPYC, Intel Xeon).", "vibrations with outer waters by B3LYP-D4 in C-PCM water, in PySCF, 17 runs (44 to 60 atoms): 1,371 to 3,991 s each on 32 vCPUs (AMD EPYC, Intel Xeon).", "def2-TZVPD single points in PySCF, in three functionals in SMD water, 6 runs (44 to 55 atoms): 546 to 1,486 s each on 16 vCPUs (AMD EPYC, Intel Xeon).", "a search by a learned potential (OrbMol-v2, with a cheap continuum), with single points by B3LYP-D4 in C-PCM water in PySCF (24 atoms): 255 s on 16 vCPUs (Intel Xeon).", "relaxation of the likeliest forms by B3LYP-D4 in C-PCM water, in PySCF, 2 runs (24 atoms): 278 to 1,007 s each on 16 vCPUs (AMD EPYC, Intel Xeon).", "a search by a learned potential (OrbMol-v2, with a cheap continuum), with single points and forces by B3LYP-D4 in C-PCM water in PySCF, 2 runs (24 atoms): 423 to 591 s each on 16 vCPUs (AMD EPYC, Intel Xeon).", "relaxation with outer waters by B3LYP-D4 in C-PCM water, in PySCF (60 atoms): 1,174 s on 32 vCPUs (AMD EPYC).", "def2-TZVPD single points in PySCF, in three functionals in SMD water (60 atoms): 1,218 s on 32 vCPUs (AMD EPYC)."]}